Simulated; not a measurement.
{"formula": "RaCoTeO6", "space_group": "C2", "property": "altermagnetism and spin splitting", "method": {"name": "r²SCAN+U (U = 2.3 eV on Co)", "program": "dft", "known_error": "Its classing of a given order agreed with a second analysis for all 137 antiferromagnets in our tests, so it is as sure as the calculated order and structure."}, "notes": ["In the calculated order, spins are opposed in all of the Co–Co pairs at 5.07 Å and in none at 5.10 Å. The real crystal's pattern can be another.", "The values leave out spin–orbit coupling.", "The remaining notes are on the crystal's structure and ground state.", "The crystal's structure is within 0.1 Å of space group P312.", "Nearly all the compounds of Ra from which the hull is built are copies of like elements' compounds, so a missing competing phase is likelier than usual.", "In our tests on oxides, the gap in r²SCAN with a U missed measured ones by 0.5 eV on average, and was about as often too wide as too narrow.", "r²SCAN+U can choose the wrong magnetic order, or give one to a crystal that really has none.", "With a U, an order of the d orbitals can distort a crystal far more than it really does."], "caution": "The crystal's structure or ground state is in some doubt; see the notes after the results.", "values": {"is_altermagnet": false, "largest_spin_moment_within_a_sphere_μB": 0.97}, "structure": {"cell": {"a": 5.101, "b": 8.762, "c": 6.015, "beta": 90.54}, "sites": [["Ra", "2a", 0, 0, 0], ["Co", "2b", 0, 0.6701, 0.5], ["Te", "2b", 0, 0.3329, 0.5], ["O", "4c", 0.1097, 0.5032, 0.6806], ["O", "4c", 0.1888, 0.8024, 0.6799], ["O", "4c", 0.1976, 0.1918, 0.681]], "relaxed_in": "r²SCAN+U (U = 2.3 eV on Co)", "starting_structure": "a guess, made by putting other elements into another crystal's structure, with its cell estimated from like compounds, by learned potentials and a fit to DFT's volumes"}, "ground_state": {"method": "r²SCAN+U", "program": "dft", "energy_above_hull_meV_per_atom": 4, "magnetic_order": "antiferromagnetic"}, "notes_on_the_results": {"notes": ["It isn't an altermagnet, since a translation takes one spin's atoms to the other's, which makes the two spins' bands the same at every k-point. None of the orders that were searched is one.", "The remaining notes are on the crystal's structure and ground state.", "The crystal's relaxation began in space group P312 with 9 atoms in the primitive cell, and didn't keep that symmetry."]}}